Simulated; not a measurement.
{"formula": "K3PaSn2S6", "space_group": "C2/m", "property": "point defect", "of": {"defect": "Sn on Pa's site"}, "method": {"name": "HSE06 supercell at one k-point, with the atoms held where r²SCAN+rVV10 left them after a search in PBEsol, and corrected for its size", "program": "VASP 6.6.1, with our DFT code for the band gap and the permittivities, and pydefect 0.10.1 for the correction"}, "notes": ["Charges from +1 to −1 were calculated, in a supercell of 48 atoms whose images lie 11.2 Å apart. There, at one mean-value k-point, away from Γ, VASP relaxed nine defect structures with PBEsol, and then, with r²SCAN+rVV10, the best at each charge that the defect held. A relaxation stops, often at its first step in the second functional, once it is predicted to gain under 4 meV more in the first or 8 meV in the second, and that gain is counted. One that runs out of steps may have up to 50 meV left. The size correction (after Kumagai and Oba) uses a static permittivity of 7 to 42 by axis.", "Only the nearest neighbours are listed, so longer bonds may be left out.", "The remaining notes are on the crystal's structure and ground state.", "Few compounds of Pa have been made, so a missing competing phase is likelier than usual.", "The gap in r²SCAN+rVV10 is typically 20 to 30% too narrow, by our tests.", "With spin–orbit coupling a gap in r²SCAN+rVV10 is usually too narrow, so it needn't be nearer the real one than the gap without."], "caution": "Some of these results are doubtful; see the notes after them.", "values": {"host_band_gap_eV": 2.06, "stable_charges": null, "transition_levels": [{"charges": "0/-1", "above_valence_band_eV": null, "below_conduction_band_eV": null}]}, "structure": {"cell": {"a": 7.24, "b": 12.52, "c": 7.479, "beta": 108.74}, "sites": [["K", "2a", 0, 0, 0], ["K", "4g", 0, 0.3246, 0], ["Pa", "2d", 0, 0.5, 0.5], ["Sn", "4h", 0, 0.1653, 0.5], ["S", "4i", 0.2609, 0, 0.7071], ["S", "8j", 0.2228, 0.3454, 0.7049]], "relaxed_in": "r²SCAN+rVV10", "starting_structure": "a calculated one from the Alexandria database"}, "ground_state": {"method": "r²SCAN+rVV10", "program": "our DFT code", "energy_above_hull_meV_per_atom": 0, "magnetic_order": "none"}, "notes_on_the_results": {"notes": ["VASP then ran HSE06 on two of the defect's structures and on the perfect cell, with the atoms held. Those are the states that were stable in r²SCAN or might become so, and the hybrid hasn't tested any other charge. The valence-band top is the perfect cell's highest level, moved by r²SCAN's step from its k-point to the true top, and the gap of 2.1 eV is HSE06's by our DFT code. These values leave out spin–orbit coupling, which narrows the ground state's gap by 0.16 eV.", "The study in r²SCAN has these doubts. A separate search, for the crystal's doping limits, found this defect lower, with a formation energy at the valence-band top of 2.78 eV at a charge of −2 and 3.68 eV at −3. So which charges are stable isn't settled, nor is any level or energy that this undercuts. The hybrid ran only on its structures, so a level beside a charge of −2 and −3 isn't settled here either.", "A carrier is widely spread in the hybrid. In so small a cell its exchange with itself and the size correction then make its level too deep, so that isn't settled. In our tests such acceptors came out 0.15 to 0.35 eV deeper than measured.", "As the Fermi level rises through the gap, the defect's charge seems to go from 0 to −1. (0/−1) isn't settled, and came out 0.27 eV above the valence-band top and 1.79 eV below the conduction-band bottom. No positive state was found to be stable in the gap.", "Counting from the valence-band top, the study from r²SCAN+rVV10's energies, in the same gap, has (0/−1) shallow, about 0.023 eV from the valence-band top by a hydrogen-like model.", "At a charge of −1, it has 6 S at 2.61 Å, where Pa had 6 S at 2.67 Å. At a charge of 0, with one unpaired electron, it has 6 S at 2.63 Å, where Pa had 6 S at 2.67 Å.", "At a charge of 0 a carrier has a wide orbital, which in so small a cell gains up to 0.10 eV too much by exchange with itself, so it may be bound that much less.", "Much of the conduction-band bottom lies on Pa, whose 5f levels r²SCAN+rVV10 misplaces, so the defect's levels are less sure than usual."], "on_the_method": {"known_error": "This sort of defect wasn't checked systematically, but donors' levels deeper than 0.1 eV were 0.3 eV from measured ones on average, and anion vacancies' 0.5 eV."}}, "run_times": {"this_property": ["Our DFT code, r²SCAN single point, 2 runs (12 atoms): 7 s (30 k-points) and 18 s (5×5×5 k-mesh) on 4 vCPUs (AMD EPYC).", "Our DFT code, r²SCAN single point with band energies, 2 runs (12 atoms, 30 k-points): 7 s (bands at 56 k-points) and 9 s (bands at 77 k-points) on 16 vCPUs (AMD EPYC).", "Our DFT code, r²SCAN single point with band energies (12 atoms, 63 k-points, bands at 4 k-points): 15 s on 4 vCPUs (AMD EPYC).", "Our DFT code, HSE06 single point with band energies (12 atoms, 60 k-points, bands at 4 k-points): 3.3 min on 16 vCPUs (Intel Xeon).", "Our DFT code, r²SCAN DFPT Γ-point phonons, permittivity and Born charges with their ground state (12 atoms, 84 k-points, 128-point k-mesh for the field's response in a reduced basis, 1,152-point k-mesh for the sum of the electric susceptibility): 14 min on 16 vCPUs (AMD EPYC).", "pydefect, finite-size charge corrections, 12 runs: 2 to 3 s each on 4 vCPUs, summing to 25 s.", "Its runs, timed or not, include those on the perfect crystal, and the semilocal search for the defect's structures."]}}